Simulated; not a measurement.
{"formula": "Ag2MnSnTe4", "space_group": "I-42m", "property": "altermagnetism and spin splitting", "method": {"name": "r²SCAN+rVV10", "program": "dft", "known_error": "Its classing of a given order agreed with a second analysis for all 137 antiferromagnets in our tests, so it is as sure as the calculated order and structure."}, "notes": ["These values belong to the calculated collinear order, which may well not be the real one, and another order would have others.", "In the calculated order, spins are opposed in half of the Mn–Mn pairs at 6.33 Å and in half at 7.86 Å. The real crystal's pattern can be another.", "The values leave out spin–orbit coupling.", "The remaining notes are on the crystal's structure and ground state.", "The ground state's band edges weren't searched for again with spin–orbit coupling, so its gap with that may be too wide. The ground state's two gaps alone don't show whether spin–orbit coupling has inverted the bands.", "Without a U, the gap in r²SCAN+rVV10 of a compound with moments on an open d shell can be several times too narrow.", "With spin–orbit coupling a gap in r²SCAN+rVV10 is usually too narrow, unless the bands are inverted, so it needn't be nearer the real one than the gap without.", "r²SCAN+rVV10 can choose the wrong magnetic order, or give one to a crystal that really has none."], "structure": {"cell": {"a": 6.328, "c": 12.926}, "sites": [["Ag", "4d", 0, 0.5, 0.25], ["Mn", "2a", 0, 0, 0], ["Sn", "2b", 0, 0, 0.5], ["Te", "8i", 0.2464, 0.2464, 0.1252]], "relaxed_in": "r²SCAN+rVV10", "starting_structure": "a calculated one from the Materials Project"}, "values": {"is_altermagnet": false, "largest_spin_moment_within_a_sphere_μB": 4.35}, "ground_state": {"method": "r²SCAN+rVV10", "program": "dft", "energy_above_hull_meV_per_atom": 44, "magnetic_order": "antiferromagnetic"}, "notes_on_the_results": {"notes": ["It isn't an altermagnet, since a translation takes one spin's atoms to the other's, which makes the two spins' bands the same at every k-point. None of the orders that were searched is one."]}}